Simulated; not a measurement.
{"formula": "Ta2PdS6", "space_group": "C2/m", "property": "point defect", "of": {"defect": "Pr on Pd's site"}, "method": {"name": "HSE06 supercell at one k-point, with the atoms held where r²SCAN+rVV10 left them after a search in PBEsol, and corrected for its size, with the 4f electrons of Pr held in the core, as many as Pr³⁺ has", "program": "VASP 6.6.1, with our DFT code for the band gap and the permittivities, and pydefect 0.10.1 for the correction", "known_error": "This sort of defect wasn't checked systematically, but donors' levels deeper than 0.1 eV were 0.3 eV from measured ones on average, and anion vacancies' 0.5 eV; any level at which the 4f shell of Pr gains or loses an electron is missing, and so is any charge that needs one; those tests had no host whose gap r²SCAN closes."}, "notes": ["Charges from +1 to −1 were calculated, in a supercell of 54 atoms whose images lie 9.8 Å apart. There, at one mean-value k-point, away from Γ, VASP relaxed nine defect structures with PBEsol, and then, with r²SCAN+rVV10, the best at each charge that the defect held. A relaxation stops, often at its first step in the second functional, once it is predicted to gain under 4 meV more in the first or 8 meV in the second, and that gain is counted. One that runs out of steps may have up to 50 meV left. The size correction (after Kumagai and Oba) uses a static permittivity of 6 to 62 by axis, from our DFT code's perturbation theory with r²SCAN. That functional gives this crystal next to no gap, so the permittivity is a rough one, from a coarse k-mesh that avoids the points of high symmetry, and with the response to a field in HSE06.", "A shallow level's depth isn't the hybrid's own, since the model takes its mass and permittivity from the study in r²SCAN.", "The values leave out spin–orbit coupling."], "caution": "Some of these results are doubtful; see the notes after them.", "structure": {"cell": {"a": 11.893, "b": 3.278, "c": 9.992, "beta": 115.71}, "sites": [["Pd", "2a", 0, 0, 0], ["Ta", "4i", 0.3151, 0, 0.7059], ["S", "4i", 0.0128, 0, 0.241], ["S", "4i", 0.2172, 0, 0.1277], ["S", "4i", 0.3397, 0, 0.4592]], "relaxed_in": "r²SCAN+rVV10", "starting_structure": "a measured one from the Crystallography Open Database"}, "values": {"host_band_gap_eV": 0.3, "stable_charges": [1, 0], "transition_levels": [{"charges": "+1/0", "above_valence_band_eV": 0.29, "below_conduction_band_eV": 0.02, "kind": "shallow donor"}]}, "ground_state": {"method": "r²SCAN+rVV10", "program": "our DFT code", "energy_above_hull_meV_per_atom": 0, "magnetic_order": "none"}, "notes_on_the_results": {"notes": ["VASP then ran HSE06 on two of the defect's structures and on the perfect cell, with the atoms held. Those are the states that were stable in r²SCAN or might become so, and the hybrid hasn't tested any other charge. The valence-band top is the perfect cell's highest level, moved by r²SCAN's step from its k-point to the true top, and the gap of 0.3 eV is HSE06's by our DFT code.", "As the Fermi level rises through the gap, the defect's charge goes from +1 to 0. (+1/0) is shallow: no deeper state of its electron was found, and a hydrogen-like model with a calculated band mass of 0.39 free-electron masses binds it by roughly 0.017 eV. No negative state was found to be stable in the gap.", "Counting from the valence-band top, the study from r²SCAN+rVV10's energies, in the same gap, has (+1/0) shallow, about 0.017 eV from the conduction-band bottom by a hydrogen-like model.", "At a charge of +1, it has 7 S at 2.61 to 3.15 Å and 1 Pd at 2.97 Å, where Pd had 4 S at 2.34 Å, and lies 1.3 Å off the site, and 2 S atoms have moved 0.7 to 0.8 Å away from the defect's site.", "The 4f electrons of Pr are held in the core, so any band edge, level or trapping that they would bring is left out. This method can miss carriers that trap themselves on low-spin Co in its oxides, so it may miss one on Pd here, and a shallow level may in truth be deep. At a charge of −1 the extra electrons spread widely from each of the search's usual starting structures that settled in PBEsol, whose conduction band lies too low. A DX centre isn't ruled out.", "With so narrow a gap in r²SCAN the bands are far from parabolic, so the band mass is rough, and so is a shallow level's depth. Only the nearest neighbours are listed, so longer bonds may be left out.", "In r²SCAN+rVV10 the crystal's bands meet or nearly do, so its step to the valence-band top is rough.", "The remaining notes are on the crystal's structure and ground state.", "The ground state's bands, in r²SCAN+rVV10, touch or overlap only slightly, and that functional can close a real gap."]}, "run_times": {"this_property": ["Our DFT code, r²SCAN single point (9 atoms, 54 k-points): 6 s on 4 vCPUs (AMD EPYC).", "Our DFT code, r²SCAN single point (9 atoms, 525 k-points): 9 s on 16 vCPUs (AMD EPYC).", "Our DFT code, r²SCAN single point with band energies, 3 runs (9 atoms, 288 k-points): from 7 s (bands at 63 k-points) to 29 s (bands at 1,215 k-points) on 16 vCPUs, summing to 50 s.", "Our DFT code, r²SCAN single point with band energies (9 atoms, 288 k-points, bands at 25 k-points): 15 s on 4 vCPUs (AMD EPYC).", "Our DFT code, HSE06 single point with band energies, 3 runs (9 atoms, 108 k-points): from 2.1 min (bands at 6 k-points) to 2.4 min (bands at 11 k-points) on 16 vCPUs (AMD EPYC), summing to 6.8 min.", "Our DFT code, HSE06 single point (9 atoms, 108 k-points): 93 s on 16 vCPUs (AMD EPYC).", "Our DFT code, r²SCAN single point with band energies (9 atoms, 108 k-points, bands at 4 k-points): 9 s on 4 vCPUs (AMD EPYC).", "Our DFT code, r²SCAN DFPT permittivity and Born charges with their ground state, stopped by an error (9 atoms, 54 k-points): 70 s on 16 vCPUs (AMD EPYC).", "Our DFT code, HSE06 DFPT permittivity and Born charges with their ground state (9 atoms, 54 k-points): 29 min on 16 vCPUs (AMD EPYC).", "Our DFT code, r²SCAN DFPT Γ-point phonons with their ground state (9 atoms, 54 k-points): 3.5 min on 16 vCPUs (AMD EPYC).", "pydefect, finite-size charge corrections, 8 runs: 2 to 3 s each on 4 vCPUs, summing to 17 s.", "Its runs, timed or not, include those on the perfect crystal, and the semilocal search for the defect's structures."]}}